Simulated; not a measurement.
{"formula": "Ca2Al7", "space_group": "R-3m", "property": "Bader charges", "method": {"name": "r²SCAN, with Bader's analysis of the density", "program": "our DFT code", "known_error": "In our tests on over 100 crystals, our DFT code's and VASP's mean charges of an element differed by 0.01 e in the median, and by about 0.3 e at most, in perchlorates, where our DFT code's match a calculation with all the electrons."}, "notes": ["Sites are numbered by element in the order of the structure's list, and are given only where an element's atoms differ by 0.05 e or more.", "A Bader charge is not an oxidation state: in a salt it's usually smaller, and in an alloy it also counts how the atoms share the space.", "Our own script averages the atoms' charges, and gives any maximum of the density on a bond between two like atoms of a non-metal or metalloid to those atoms.", "Electrons between the atoms, as in an electride, count as an atom's unless the density has a maximum there."], "structure": {"cell": {"a": 5.634, "c": 39.586}, "sites": [["Ca", "6c", 0, 0, 0.3496], ["Ca", "6c", 0, 0, 0.4473], ["Al", "3a", 0, 0, 0], ["Al", "6c", 0, 0, 0.1109], ["Al", "6c", 0, 0, 0.221], ["Al", "9d", 0.5, 0, 0.5], ["Al", "18h", 0.1641, 0.8359, 0.7234]], "relaxed_in": "r²SCAN", "starting_structure": "a calculated one from the Alexandria database"}, "values": {"mean_charges_e": {"Ca": 1.3, "Al": -0.37}, "charges_of_unlike_sites_e": {"Ca1": 1.27, "Ca2": 1.34, "Al1": -0.43, "Al2": -0.52, "Al3": -0.47, "Al4": -0.15, "Al5": -0.4}, "mean_basin_volumes_Å3": {"Ca": 14.8, "Al": 21.7}}, "ground_state": {"method": "r²SCAN", "program": "our DFT code", "energy_above_hull_meV_per_atom": 23, "magnetic_order": "none"}, "run_times": {"this_property": ["Our DFT code, r²SCAN single point with Bader charges (18 atoms, 338 k-points): 12 s on 16 vCPUs (AMD EPYC)."]}}